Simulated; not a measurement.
{"fragment": "SiH3CH3", "formula": "SiCH6", "face": "MnP-type RhSi(011)", "about": "Part of a network of reactions for the thermal atomic layer deposition of RhSi on itself. The slab was cut from the crystal at rev-vdW-DF2's lattice (a = 5.570, b = 3.107, c = 6.393 Å), and is 7.0 Å thick, with its lowest 50% of atoms held and Si outermost. In rev-vdW-DF2 it had the lowest surface energy of 38 endings of 9 low-index faces that aren't polar, each in its smallest cell, at chemical potentials midway between those of the film's equilibria with its two neighbouring solids. In rev-vdW-DF2's tests of this slab with Cl, CO and an adatom, a finer k-mesh than the energies' moved an energy of adsorption by up to 0.02 eV (1.2%), and more held layers by 0.05 eV (3.8%), where the percentages are of those energies' mean size. The film is taken to be this form of the crystal, though it may grow in another, or be amorphous.", "method": "Plane-wave PAW DFT. rev-vdW-DF2 made the structures and vibrations, from starts that learned potentials proposed, and r²SCAN+rVV10, optB88-vdW and RPBE are single points on those structures. optB88-vdW is close kin to rev-vdW-DF2, so their agreement shows little, and RPBE has no dispersion, so it binds large fragments too weakly. A star marks what is adsorbed. Each fragment is alone in its cell on a clean face, where a film that grows is crowded and rough. Energies are electronic, with no zero-point energy unless they say so. The slab is Rh48Si48, with its lowest 48 atoms held, in a cell of 1.58 nm² by 25 Å, with a dipole correction. Its k-mesh is 2×2 shifted for structures and 2×2 shifted for energies, which are extrapolated from a Gaussian smearing of 0.2 eV. Each energy had a search for lower electronic states. rev-vdW-DF2's also tested for a magnet, and the other methods have spin only where it found one. Free molecules and solids were relaxed in rev-vdW-DF2 too, in cells and meshes of their own, and each method has one cutoff for them and the slab. Atoms count as bonded within 1.22 times the sum of their covalent radii plus 0.1 Å, and hollows of different stacking aren't told apart. Wavenumbers are with the slab held still, so by the reduced mass the stretch of a bond to one of its atoms is too low, by up to about half where that atom is much the lighter.", "search": "The learned potential PET-MAD relaxed 40 starts, which were made by bringing the free molecule down onto the face, so a form that lies behind a barrier isn't among them. It then tried 16 changes to the lowest. Another learned potential relaxed 96 more starts. DFT relaxed 5 of the proposed structures.", "known_errors": ["Against 9 binding energies of H, O and small molecules on Ru, Rh and Ir, derived from measurements, the mean absolute error was 0.33 eV (29% of the mean size) in rev-vdW-DF2, 0.49 (43%) in r²SCAN+rVV10, 0.33 (29%) in optB88-vdW and 0.29 (25%) in RPBE. In rev-vdW-DF2, all of them were too strong. RPBE's error is mostly that of NH₃ and two alkanes, which it binds too weakly or not at all. In rev-vdW-DF2, 7 differences between them of over 0.2 eV (0.61 on average) were 25% off, and 100% had the right sign. So rev-vdW-DF2 missed our pass mark (0.2 eV and 25%, with differences under 50% off and 85% right in sign). Trends between faces are barely tested. No measured case had a halogen, a precursor or a large ligand, or was on Mo or a compound.", "A random 75 early fragments were searched again, about three times as hard and from another seed. In rev-vdW-DF2 that found a state over 0.1 eV lower (3% of a mean formation energy) in 6 of them, by at most 0.8 eV. The larger ones among them had had about 50 to 65 starts on PET-MAD, where later ones have 112."], "first_starts_that_became_something_else_on_PET-MAD": {"SiH2CH3* + H*": 2}, "adsorption_energy_eV": {"reaction": "SiH3CH3(g) → SiH3CH3*", "rev-vdW-DF2": -0.5, "r²SCAN+rVV10": -0.58, "optB88-vdW": -0.47, "RPBE": 0.17, "range": "0.75 eV, 174% of their mean size (0.11 eV without RPBE)", "signs": "differ, but only by RPBE's"}, "formation_energy_eV": {"reaction": "CH4(g) + SiH4(g) → SiH3CH3* + H2(g)", "rev-vdW-DF2": -0.25, "r²SCAN+rVV10": -0.33, "optB88-vdW": -0.22, "RPBE": 0.49, "range": "0.82 eV, 254% of their mean size (0.11 eV without RPBE)", "signs": "differ, but only by RPBE's"}, "desorption": {"about": "Whole, by detailed balance with an ideal gas, assuming that every collision sticks with no barrier, on 15 sites a nm². It may react sooner. The adsorbate's atoms vibrate harmonically on a rigid slab, with imaginary modes and those under 50 cm⁻¹ raised to that, which understates the entropy of what is loosely bound.", "°C": [200, 300, 400], "rev-vdW-DF2_zero_point_change_on_adsorbing_eV": 0.01, "free_energy_of_adsorption_at_10_Pa_eV": {"rev-vdW-DF2": [0.63, 0.85, 1.08], "r²SCAN+rVV10": [0.54, 0.77, 0.99], "optB88-vdW": [0.66, 0.89, 1.11]}, "log10_rate_constant_per_s": {"rev-vdW-DF2": [10.8, 11.5, 12.1], "r²SCAN+rVV10": [9.8, 10.8, 11.4], "optB88-vdW": [11.1, 11.8, 12.3], "range": [1.3, 1.0, 0.9]}, "unbound_at_this_structure_or_too_weakly_bound_for_a_rate_in": ["RPBE"]}, "in_rev-vdW-DF2": {"bonded": "Si to 1 Rh; H to 1 Rh", "bonds_to_the_slab_Å": {"Si5–Rh(s)": [2.58], "H6–Rh(s)": [1.69]}, "own_bonds_Å": {"C1–H2": 1.1, "C1–H3": 1.1, "C1–H4": 1.1, "C1–Si5": 1.88, "Si5–H6": 1.69, "Si5–H7": 1.5, "Si5–H8": 1.5}, "bader_charge_e": 0.06, "bader_charges_e": {"C1": -0.71, "H2": 0.01, "H3": 0.02, "H4": 0.01, "Si5": 2.46, "H6": -0.43, "H7": -0.65, "H8": -0.65}, "work_function_eV": {"clean": 4.84, "with_it": 4.67}, "d_band_centre_of_the_bonded_atoms_when_clean_eV": -2.07, "largest_move_of_a_slab_atom_Å": 0.27, "wavenumbers_cm-1": "45 49 82 106 156 184 415 432 584 666 702 835 855 914 1139 1240 1401 1406 1637 2094 2102 2941 3014 3019", "poses_and_their_eV_above_it_on_the_structures_mesh": [["Si to 1 Rh; H to 1 Rh", 0.0], ["H to 1 Rh", 0.03], ["Si to 1 Rh; H to 1 Rh", 0.03], ["H to 1 Rh", 0.05]], "structure_Å": "C1 0.00 0.00 3.33; H2 -0.43 0.95 2.98; H3 0.45 0.17 4.32; H4 -0.83 -0.72 3.46; Si5 1.28 -0.67 2.13; H6 0.42 -1.67 1.08; H7 2.41 0.31 1.96; H8 1.91 -1.90 2.73; Rh(s) 0.36 -0.67 -0.28"}, "run_times": ["a search for a fragment's poses with the learned potential PET-MAD (104 atoms): 218 s on 16 vCPUs (AMD EPYC).", "relaxations with a learned potential, and not DFT (104 atoms): 11 s on one shared H100.", "rev-vdW-DF2 relaxation of a slab, 6 runs (96 to 104 atoms): 34 to 1,535 s each on 16 vCPUs (AMD EPYC, Intel Xeon).", "rev-vdW-DF2 single point on a slab, with a search for lower electronic states, 4 runs (96 to 104 atoms): 30 to 364 s each on 16 vCPUs (AMD EPYC).", "r²SCAN+rVV10 single point on a slab, with a search for lower electronic states, 2 runs (96 to 104 atoms): 138 to 143 s each on 16 vCPUs (AMD EPYC).", "optB88-vdW single point on a slab, with a search for lower electronic states, 2 runs (96 to 104 atoms): 26 to 240 s each on 16 vCPUs (AMD EPYC, Intel Xeon).", "RPBE single point on a slab, with a search for lower electronic states, 2 runs (96 to 104 atoms): 19 to 186 s each on 16 vCPUs (AMD EPYC, Intel Xeon).", "rev-vdW-DF2 force constants of an adsorbate by finite differences in the DFT code, 2 runs (104 atoms): 776 to 1,580 s each on 16 vCPUs (AMD EPYC, Intel Xeon)."]}